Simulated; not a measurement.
{"formula": "Hf8CN4", "space_group": "R-3m", "property": "Bader charges", "method": {"name": "r²SCAN, with Bader's analysis of the density", "program": "our DFT code", "known_error": "In our tests on over 100 crystals, our DFT code's and VASP's mean charges of an element differed by 0.01 e in the median, and by about 0.3 e at most, in perchlorates, where our DFT code's match a calculation with all the electrons."}, "notes": ["Sites are numbered by element in the order of the structure's list, and are given only where an element's atoms differ by 0.05 e or more.", "A Bader charge is not an oxidation state: in a salt it's usually smaller, and in an alloy it also counts how the atoms share the space.", "Our own script averages the atoms' charges, and gives any maximum of the density on a bond between two like atoms of a non-metal or metalloid to those atoms.", "Electrons between the atoms, as in an electride, count as an atom's unless the density has a maximum there.", "The values leave out spin–orbit coupling."], "values": {"mean_charges_e": {"Hf": 1.3, "C": -2.44, "N": -2.0}, "charges_of_unlike_sites_e": {"Hf1": 0.96, "Hf2": 1.42}, "mean_basin_volumes_Å3": {"Hf": 15.6, "C": 14.6, "N": 11.9}}, "structure": {"cell": {"a": 6.413, "c": 15.784}, "sites": [["Hf", "6c", 0, 0, 0.2458], ["Hf", "18h", 0.1652, 0.8348, 0.0851], ["C", "3a", 0, 0, 0], ["N", "3b", 0, 0, 0.5], ["N", "9d", 0.5, 0, 0.5]], "relaxed_in": "r²SCAN", "starting_structure": "a calculated one from the Alexandria database"}, "ground_state": {"method": "r²SCAN", "program": "our DFT code", "energy_above_hull_meV_per_atom": 59, "magnetic_order": "none"}, "run_times": {"this_property": ["Our DFT code, r²SCAN single point with Bader charges (13 atoms, 8×8×8 k-mesh): 50 s on 4 vCPUs (AMD EPYC)."]}}